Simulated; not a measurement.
{"formula": "AgCdCr4Se8", "space_group": "F-43m", "property": "plasma frequency and Fermi velocity", "method": {"name": "r²SCAN", "program": "The DFT code and BoltzTraP2 26.3.1", "known_error": "In our tests on 28 metals, its plasma frequencies missed the measured ones by 13% in the median and were mostly too high, most of all in the magnets Fe and FeSn, at 1.7 and 2.6 times the measured."}, "notes": ["BoltzTraP2 interpolated the bands from 35 irreducible k-points. The sums over the Fermi surface are at 300 K, without spin–orbit coupling. The plasma frequency is Drude's, unscreened. All electrons are taken to have one mean free path λ, which isn't calculated. Correlations that make electrons heavier are left out.", "These are the figures of the magnetic order that is given, and can change much with that order.", "The remaining notes are on the crystal's structure and ground state.", "Without a U, r²SCAN can turn an insulating sulfide or selenide with moments into a metal, as r²SCAN did GaV₄S₈ in our tests, though most such metals had no gap in HSE06 either.", "r²SCAN can give a metal moments that are too large, or that the real one lacks, and can choose the wrong order."], "structure": {"cell": {"a": 10.746}, "sites": [["Ag", "4a", 0, 0, 0], ["Cd", "4c", 0.25, 0.25, 0.25], ["Cr", "16e", 0.6265, 0.6265, 0.6265], ["Se", "16e", 0.3896, 0.3896, 0.3896], ["Se", "16e", 0.8615, 0.8615, 0.8615]], "relaxed_in": "r²SCAN", "starting_structure": "a calculated one from the Materials Project"}, "values": {"plasma_frequency_eV": 1.72, "rms_fermi_velocity_1e5_m_per_s": 2.7, "resistivity_times_mean_free_path_1e-16_ohm_m2": 46.5, "spin_polarisation_of_current_percent": 51}, "ground_state": {"method": "r²SCAN", "program": "dft", "energy_above_hull_meV_per_atom": 4, "magnetic_order": "ferromagnetic"}, "notes_on_the_results": {"notes": ["The mean plasma frequency is 1.49 eV for the majority spin and 0.85 eV for the minority spin, which add in squares. In these sums the two spins have 0.27 and 0.08 states per eV and atom, with root-mean-square velocities of 2.66 and 2.85 × 10⁵ m/s. With one relaxation time, the current's spin polarisation is 51%, in favour of the majority spin.", "The remaining notes are on the crystal's structure and ground state.", "The ground state's Fermi level lies about 0.3 eV below a gap of about 0.7 eV, with 1 hole between them for every 14 atoms."]}, "run_times": {"this_property": ["r²SCAN single point with band energies, 3 runs (14 atoms, 7×7×7 k-mesh, spin-polarised): from 19 s (bands at 16 k-points) to 2.2 min (bands at 320 k-points) on 16 vCPUs, summing to 3.0 min.", "BoltzTraP2, band interpolation and Boltzmann transport, 2 runs (14 atoms, 7 bands): 4 s (16 irreducible k-points) and 4 s (35 irreducible k-points) on 4 vCPUs (AMD EPYC).", "Together these used 49 vCPU-minutes."]}}